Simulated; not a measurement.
{"series": "Exchange of hydroxide, oxide or water for L, with a charge of 0, to give Mo(VI) with 2 × L, at a net charge of −1", "what_changes": "the ligand L", "about": "These values are gathered from the members' own records, and the series may have further members that aren't given here. A pair of members is compared in the methods that have both. The methods disagree on it if two put it in opposite orders, each by more than any stated margin, and it's otherwise too close to tell if one is within that margin. Signs are counted likewise. A percentage is null where the mean size is within the margin. Agreement between methods doesn't show that they're right.", "quantities": [{"quantity": "log₁₀ K of exchange, with 12 outer waters", "methods_and_checks": ["Single points in def2-TZVPD and SMD water, with any CCSD(T) in a local approximation (DLPNO) and near its basis limit, on B3LYP-D4's structures and vibrations of the lowest forms that a learned potential proposed, at 25 °C. Any CCSD(T) has ωB97M-V's outer waters. All methods share their arrangements, which scatter by about 6 kJ/mol a solute, so small differences between members may be chance. We found too few measured constants of this sort to check it. As a rough guide, this is the check of our binding constants. Against 553 binding constants that were measured, or follow from measured constants, ωB97M-V's values with 12 outer waters were 2.5 powers of ten off on average (50% of their mean size), with a mean error of +1.8.", {"for": ["glycinate, as C₂H₅NO₂", "oxalate, as C₂H₂O₄", "phosphate, as H₃PO₄", "silicate, as H₄SiO₄"], "about": "The local approximation can err more for a metal's oxo ions than for other species. On seven such reactions it was within 0.04 eV of canonical CCSD(T) for four, and off by 1.0, 2.2 and 2.3 powers of ten for the rest, the last being for HMnO₄'s pKa with no outer waters, which it puts at −2.0 against the canonical −4.3 (about 50% off)."}], "members": [{"member": "acetate, as C₂H₄O₂", "note": "[MoO₃(C₂H₃O₂)(H₂O)]⁻ + C₂H₄O₂ ⇌ [MoO₃(C₂H₃O₂)(C₂H₄O₂)]⁻ + H₂O.", "ωB97M-V": -0.5, "PBE0-D3(BJ)": -0.4, "r²SCAN-D4": -0.7}, {"member": "catecholate, as C₆H₆O₂", "note": "[MoO₂(C₆H₄O₂)(OH)(H₂O)]⁻ + C₆H₆O₂ ⇌ [MoO₂(C₆H₄O₂)(C₆H₅O₂)(H₂O)]⁻ + H₂O.", "ωB97M-V": 2.0, "PBE0-D3(BJ)": 3.3, "r²SCAN-D4": 3.1}, {"member": "fluoride, as HF", "note": "[MoO₃F(H₂O)₂]⁻ + HF ⇌ [MoO₂F₂(OH)(H₂O)]⁻ + H₂O.", "ωB97M-V": 1.4, "PBE0-D3(BJ)": -0.4, "r²SCAN-D4": -1.2}, {"member": "glycinate, as C₂H₅NO₂", "note": "[MoO₃(C₂H₄NO₂)(H₂O)]⁻ + C₂H₅NO₂ ⇌ [MoO₃(C₂H₄NO₂)(C₂H₅NO₂)]⁻ + H₂O.", "ωB97M-V": 0.4, "PBE0-D3(BJ)": -0.3, "r²SCAN-D4": -1.0, "CCSD(T)": -0.3}, {"member": "malonate, as C₃H₄O₄", "note": "[MoO₂(C₃H₂O₄)(OH)(H₂O)]⁻ + C₃H₄O₄ ⇌ [MoO₂(C₃H₂O₄)(C₃H₃O₄)(H₂O)]⁻ + H₂O.", "ωB97M-V": -2.8, "PBE0-D3(BJ)": -2.2, "r²SCAN-D4": -3.6}, {"member": "oxalate, as C₂H₂O₄", "note": "[MoO₂(C₂O₄)(OH)(H₂O)]⁻ + C₂H₂O₄ ⇌ [MoO₂(C₂H₂O₄)(C₂O₄)(OH)]⁻ + H₂O.", "ωB97M-V": -1.7, "PBE0-D3(BJ)": -1.7, "r²SCAN-D4": -3.2, "CCSD(T)": -1.1}, {"member": "peroxide, as H₂O₂", "note": "[MoO₂(O₂)(OH)]⁻ + H₂O₂ ⇌ [MoO(O₂)₂(OH)(H₂O)]⁻.", "ωB97M-V": 5.3, "PBE0-D3(BJ)": 2.4, "r²SCAN-D4": 5.4}, {"member": "phosphate, as H₃PO₄", "note": "[MoO₂(HPO₄)(OH)(H₂O)₂]⁻ + H₃PO₄ ⇌ [MoO₂(H₂PO₄)₂(OH)(H₂O)]⁻ + H₂O.", "ωB97M-V": 0.0, "PBE0-D3(BJ)": -2.1, "r²SCAN-D4": -3.4, "CCSD(T)": 1.3}, {"member": "silicate, as H₄SiO₄", "note": "[MoO₃(H₃SiO₄)]⁻ + H₄SiO₄ ⇌ [MoO₂(H₃SiO₄)₂(OH)]⁻.", "ωB97M-V": -3.9, "PBE0-D3(BJ)": -6.4, "r²SCAN-D4": -4.7, "CCSD(T)": -5.0}], "agreement": {"margin": 0.5, "all methods": {"on_each_member's_sign": {"agree": 5, "disagree": 2, "too_close_to_tell": 2}, "on_each_pair's_order": {"agree": 27, "disagree": 2, "too_close_to_tell": 7}}, "PBE0-D3(BJ) against ωB97M-V": {"on_each_member's_sign": {"agree": 5, "disagree": 0}, "on_each_pair's_order": {"agree": 27, "disagree": 1, "too_close_to_tell": 8}, "mean_difference": -0.889, "mean_absolute_difference_as_percent_of_the_mean_size": 66.7, "mean_absolute_difference_in_changes_between_members_as_percent_of_their_mean_size": 55.4}, "r²SCAN-D4 against ωB97M-V": {"on_each_member's_sign": {"agree": 5, "disagree": 1, "too_close_to_tell": 3}, "on_each_pair's_order": {"agree": 28, "disagree": 0, "too_close_to_tell": 8}, "mean_difference": -1.06, "mean_absolute_difference_as_percent_of_the_mean_size": 66.1, "mean_absolute_difference_in_changes_between_members_as_percent_of_their_mean_size": 50.3}, "CCSD(T) against ωB97M-V": {"on_each_member's_sign": {"agree": 2, "disagree": 0, "too_close_to_tell": 2}, "on_each_pair's_order": {"agree": 5, "disagree": 0, "too_close_to_tell": 1}, "mean_difference": 0.025, "mean_absolute_difference_as_percent_of_the_mean_size": 61.7, "mean_absolute_difference_in_changes_between_members_as_percent_of_their_mean_size": 58.2}}}, {"quantity": "log₁₀ K of exchange, with no outer waters", "methods_and_checks": ["Single points in def2-TZVPD and SMD water, with any CCSD(T) in a local approximation (DLPNO) and near its basis limit, on B3LYP-D4's structures and vibrations of the lowest forms that a learned potential proposed, at 25 °C. Each species' form was chosen by ωB97M-V, allowing for outer waters, and so needn't be its lowest without them, or in another method. We found too few measured constants of this sort to check it. As a rough guide, this is the check of our binding constants. Against 553 binding constants that were measured, or follow from measured constants, ωB97M-V's values with no outer waters were 9.3 powers of ten off on average (185% of their mean size), with a mean error of +9.3.", {"for": ["acetate, as C₂H₄O₂", "fluoride, as HF", "glycinate, as C₂H₅NO₂", "oxalate, as C₂H₂O₄", "peroxide, as H₂O₂", "phosphate, as H₃PO₄", "silicate, as H₄SiO₄"], "about": "The local approximation can err more for a metal's oxo ions than for other species. On seven such reactions it was within 0.04 eV of canonical CCSD(T) for four, and off by 1.0, 2.2 and 2.3 powers of ten for the rest, the last being for HMnO₄'s pKa with no outer waters, which it puts at −2.0 against the canonical −4.3 (about 50% off)."}], "members": [{"member": "acetate, as C₂H₄O₂", "note": "[MoO₃(C₂H₃O₂)]⁻ + C₂H₄O₂ ⇌ [MoO₃(C₂H₃O₂)(C₂H₄O₂)]⁻.", "ωB97M-V": -1.1, "PBE0-D3(BJ)": -1.8, "r²SCAN-D4": 0.7, "LC-ωPBE-D3(BJ)": -1.6, "CCSD(T)": -1.0}, {"member": "catecholate, as C₆H₆O₂", "note": "[MoO₂(C₆H₄O₂)(OH)(H₂O)]⁻ + C₆H₆O₂ ⇌ [MoO₂(C₆H₄O₂)(C₆H₅O₂)(H₂O)]⁻ + H₂O.", "ωB97M-V": -0.1, "PBE0-D3(BJ)": 0.8, "r²SCAN-D4": 0.7, "LC-ωPBE-D3(BJ)": 0.4}, {"member": "fluoride, as HF", "note": "[MoO₃F(H₂O)]⁻ + HF ⇌ [MoO₂F₂(OH)]⁻ + H₂O.", "ωB97M-V": 5.8, "PBE0-D3(BJ)": 5.1, "r²SCAN-D4": 6.0, "LC-ωPBE-D3(BJ)": 6.6}, {"member": "glycinate, as C₂H₅NO₂", "note": "[MoO₃(C₂H₄NO₂)(H₂O)]⁻ + C₂H₅NO₂ ⇌ [MoO₃(C₂H₄NO₂)(C₂H₅NO₂)]⁻ + H₂O.", "ωB97M-V": 1.1, "PBE0-D3(BJ)": 1.5, "r²SCAN-D4": 1.4, "LC-ωPBE-D3(BJ)": 1.4, "CCSD(T)": 0.4}, {"member": "malonate, as C₃H₄O₄", "note": "[MoO₂(C₃H₂O₄)(OH)(H₂O)]⁻ + C₃H₄O₄ ⇌ [MoO₂(C₃H₂O₄)(C₃H₃O₄)(H₂O)]⁻ + H₂O.", "ωB97M-V": -0.9, "PBE0-D3(BJ)": 0.2, "r²SCAN-D4": 0.1, "LC-ωPBE-D3(BJ)": -0.4}, {"member": "oxalate, as C₂H₂O₄", "note": "[MoO₂(C₂O₄)(OH)(H₂O)]⁻ + C₂H₂O₄ ⇌ [MoO₂(C₂H₂O₄)(C₂O₄)(OH)]⁻ + H₂O.", "ωB97M-V": -2.0, "PBE0-D3(BJ)": -1.6, "r²SCAN-D4": -1.8, "LC-ωPBE-D3(BJ)": -1.8, "CCSD(T)": -1.4}, {"member": "peroxide, as H₂O₂", "note": "[MoO₂(O₂)(OH)]⁻ + H₂O₂ ⇌ [MoO(O₂)₂(OH)]⁻ + H₂O.", "ωB97M-V": 4.5, "PBE0-D3(BJ)": 4.6, "r²SCAN-D4": 6.3, "LC-ωPBE-D3(BJ)": 4.6, "CCSD(T)": 5.4}, {"member": "phosphate, as H₃PO₄", "note": "[MoO₂(HPO₄)(OH)(H₂O)₂]⁻ + H₃PO₄ ⇌ [MoO₂(H₂PO₄)₂(OH)(H₂O)]⁻ + H₂O.", "ωB97M-V": 5.7, "PBE0-D3(BJ)": 5.4, "r²SCAN-D4": 4.5, "LC-ωPBE-D3(BJ)": 6.5, "CCSD(T)": 6.9}, {"member": "silicate, as H₄SiO₄", "note": "[MoO₃(H₃SiO₄)]⁻ + H₄SiO₄ ⇌ [MoO₂(H₃SiO₄)₂(OH)]⁻.", "ωB97M-V": -6.1, "PBE0-D3(BJ)": -6.7, "r²SCAN-D4": -5.4, "LC-ωPBE-D3(BJ)": -5.9, "CCSD(T)": -7.2}]}, {"quantity": "the product's shortest bond from the centre to that ligand, in Å", "methods_and_checks": ["B3LYP-D4 in C-PCM water, with no outer waters. Each species' form was chosen by ωB97M-V, allowing for outer waters, and so needn't be its lowest without them, or in another method."], "members": [{"member": "acetate, as C₂H₄O₂", "note": "In [MoO₃(C₂H₃O₂)(C₂H₄O₂)]⁻.", "B3LYP-D4": 2.213}, {"member": "catecholate, as C₆H₆O₂", "note": "In [MoO₂(C₆H₄O₂)(C₆H₅O₂)(H₂O)]⁻.", "B3LYP-D4": 1.926}, {"member": "fluoride, as HF", "note": "In [MoO₂F₂(OH)]⁻.", "B3LYP-D4": 1.954}, {"member": "glycinate, as C₂H₅NO₂", "note": "In [MoO₃(C₂H₄NO₂)(C₂H₅NO₂)]⁻.", "B3LYP-D4": 2.172}, {"member": "malonate, as C₃H₄O₄", "note": "In [MoO₂(C₃H₂O₄)(C₃H₃O₄)(H₂O)]⁻.", "B3LYP-D4": 1.983}, {"member": "oxalate, as C₂H₂O₄", "note": "In [MoO₂(C₂H₂O₄)(C₂O₄)(OH)]⁻.", "B3LYP-D4": 2.044}, {"member": "peroxide, as H₂O₂", "note": "In [MoO(O₂)₂(OH)]⁻.", "B3LYP-D4": 1.944}, {"member": "phosphate, as H₃PO₄", "note": "In [MoO₂(H₂PO₄)₂(OH)(H₂O)]⁻.", "B3LYP-D4": 2.01}, {"member": "silicate, as H₄SiO₄", "note": "In [MoO₂(H₃SiO₄)₂(OH)]⁻.", "B3LYP-D4": 1.975}]}]}